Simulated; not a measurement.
{"formula": "TiVO4", "space_group": "P1", "property": "band gap", "method": {"name": "HSE06, without phonons or spin–orbit coupling", "program": "dft", "known_error": "In our tests on seven magnetic oxides of Ti or V, HSE06's gap was 0.9 to 2.2 eV wider than the measured one."}, "notes": ["The least direct gap is taken within one spin.", "HSE06's band edges were sought on its k-mesh, at points where the ground state's bands lie at or near their edges, and where its own levels pointed to a narrower gap. So a place that symmetry doesn't fix is usually taken from those bands, and is only rough.", "HSE06 can hold up moments and open a false gap in a compound that is really a metal, as many with one d electron or a mixed valence are.", "Coordinates of k are in the reciprocal axes of the conventional cell.", "The remaining notes are on the crystal's structure and ground state.", "r²SCAN+U can choose the wrong magnetic order, or give one to a crystal that really has none.", "A U can give moments to a compound with one d electron that really has none, as it does the metal SrVO₃, and VO₂, whose ions really pair."], "values": {"band_gap_eV": 2.22, "gap_type": "indirect", "valence_top_at": "near k = (−0.47, 0.04, 0.19)", "conduction_bottom_at": "Γ", "least_direct_gap_eV": 2.25, "least_direct_gap_at": "zone-boundary point k = (0.5, 0, −0.5)", "sizes_of_the_largest_moments_within_atomic_spheres_μB": {"V": 0.77}}, "structure": {"cell": {"a": 5.498, "b": 7.505, "c": 7.599, "alpha": 103.99, "beta": 101.98, "gamma": 110.32}, "sites": [["Ti", "1a", 0, 0, 0], ["Ti", "1a", 0.0182, 0.5133, 0.9964], ["Ti", "1a", 0.5097, 0.7589, 0.4852], ["Ti", "1a", 0.5066, 0.2552, 0.5117], ["V", "1a", 0.3954, 0.3338, 0.8935], ["V", "1a", 0.3974, 0.8363, 0.8767], ["V", "1a", 0.8915, 0.581, 0.392], ["V", "1a", 0.8988, 0.089, 0.3782], ["O", "1a", 0.0736, 0.7736, 0.9845], ["O", "1a", 0.085, 0.2673, 0.9741], ["O", "1a", 0.1788, 0.6976, 0.5967], ["O", "1a", 0.1894, 0.1264, 0.2757], ["O", "1a", 0.1931, 0.6186, 0.2687], ["O", "1a", 0.2077, 0.2118, 0.6145], ["O", "1a", 0.3229, 0.5681, 0.8958], ["O", "1a", 0.3276, 0.0521, 0.8886], ["O", "1a", 0.5679, 0.0199, 0.4812], ["O", "1a", 0.583, 0.5178, 0.4734], ["O", "1a", 0.6816, 0.8659, 0.7679], ["O", "1a", 0.6874, 0.4523, 0.1037], ["O", "1a", 0.7007, 0.9572, 0.1032], ["O", "1a", 0.7059, 0.3795, 0.7747], ["O", "1a", 0.8208, 0.8165, 0.3941], ["O", "1a", 0.8271, 0.3037, 0.3921]], "relaxed_in": "r²SCAN+U (U = 1.4 eV on Ti and 1 eV on V)", "starting_structure": "a calculated one from the Materials Project"}, "ground_state": {"method": "r²SCAN+U", "program": "dft", "energy_above_hull_meV_per_atom": 28, "band_gap_eV": 0.79, "magnetic_order": "ferromagnetic"}, "notes_on_the_results": {"notes": ["Both edges belong to the majority spin.", "The remaining notes are on the crystal's structure and ground state.", "Another structure of this formula, one from Alexandria in space group C2/m, lies 23 meV per atom below the crystal."]}, "run_times": {"this_property": ["HSE06 single point with band energies (24 atoms, 36 k-points, bands at 7 k-points, spin-polarised): 2.0 min on 16 vCPUs (AMD EPYC)."]}}